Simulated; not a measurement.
{"title": "On α-cristobalite SiO₂(101) with 4.9 F per nm², one Si atom takes 1 OiPr in exchange for the surface's halide", "sort": "ligand exchange", "process": "A model of a step in thermal atomic layer etching. Materials and reagents are varied systematically, so this pair needn't be a known or workable etch.", "surface": "α-cristobalite SiO₂(101) with 4.9 F per nm². The reacting atom is one of the top Si atoms, chosen for its bonds to F. It starts with 3 O and 1 F as neighbours, of which 1 F is terminal.", "notation": "Each energy is that of its equation's right side less the left, so it's negative where energy is released. What isn't in square brackets is a gas. OiPr is isopropoxide.", "series": [{"series": "On fluorides and fluorinated surfaces, a metal atom takes 1 OiPr in exchange for the surface's halide", "what_changes": "the surface", "here": "α-cristobalite SiO₂(101) with 4.9 F per nm²"}, {"series": "On α-cristobalite SiO₂(101) with 4.9 F per nm², one Si atom takes 1 of an anionic ligand in exchange for the surface's halide", "what_changes": "the ligand", "here": "OiPr"}], "method": {"slab": "The slab was cut from the bulk crystal, with two sheets of tetrahedra. Its lowest layers are held at the bulk's places, and their cut bonds are capped with H. Its top was annealed with the learned potential PET-MAD-S 1.6, and r²SCAN+rVV10 then chose among several forms. For this record DFT relaxed all but the 40 held atoms of the slab's 104 (Si₃₂H₈O₅₆F₈), in a periodic cell of 12.86 by 12.86 Å at 99° (1.63 nm²) that is 27.5 Å high.", "dft": "Plane-wave PAW DFT in our DFT code, with a cutoff of 570 eV (around which the plane waves fade out), the Γ point alone, Gaussian smearing of 0.02 eV and a dipole correction. Each gas is one molecule in a box, at the same cutoff. Structures were converged on r²SCAN+rVV10's own forces, to 0.03 eV/Å unless a doubt says otherwise, by our optimiser, in which a learned potential only chooses the next point. Each energy is then a single point with a search for lower electronic states, magnetic ones included. The values in HSE06-D3(BJ), rev-vdW-DF2, RPBE and ωB97M-V are such single points on r²SCAN+rVV10's structures, and not those methods' own minima or saddles. RPBE has no dispersion term, so can put a state that dispersion binds, as it does a large adsorbed molecule, far too high.", "search": "Each changed surface was searched with the potential PET-MAD-S 1.6, learned from r²SCAN without spin, with D3(BJ) added, in 144 relaxations from random starts, short hot dynamics, ligands placed anew and hops of anions. Only forms in which every ligand is whole and bonded to the reacting atom, and no other metal atom has moved by over 1.6 Å, were counted. Molecules' shapes and spins were searched with the learned potential OrbMol-v2. DFT relaxed the lowest one or few of each, and its own lowest is given. A lower form may exist."}, "known_errors": ["This sort missed our check against the temperatures at which chlorosilanes and TiCl₄ begin to etch fluoride powders, which tests only an order. Over 17 cases, the energy of an atom's whole removal from one flat face in r²SCAN+rVV10 put 28 of 38 like pairs (74%) in the measured order, where the mark was 75% and chance gives 50%. Those cases rest on seven slabs, and no other ligand or sort of surface was tested.", "A search with twice the effort and another seed led DFT to a form of one of the changed surfaces over 0.1 eV lower in 11 of 46 repeated cases (by up to 1.33 eV). Those repeats were made without any deeper search. On halides, slabs with 1.5 to 2.1 times the atoms changed 12 cases' energies by 0.076 eV on average (2.1% of their mean size), and by at most 0.22. VASP, on the same structures and where it found the same total moments, changed 26 cases' energies by 0.035 eV on average (1.3% of their mean size), and by at most 0.18. A finer k-mesh changed 24 cases' energies by 0.007 eV on average (0.2% of their mean size), and by at most 0.08.", "With two or more ligands on the atom, one search alone can miss a far lower form. ", "Molecules and crystals passed our check of the changes between like cases, against measured or tabulated enthalpies, which include the vibrations that these energies lack. r²SCAN+rVV10's mean errors, with their shares of the enthalpies' mean size, were 0.17 eV (5%) for 19 sublimations of halides, 0.10 eV (9%) for 13 gaseous dimers and adducts, 0.31 eV (33%) for 9 gas reactions that each exchange two to four F for Cl (half of it from InF₃ alone) and 0.33 eV (35%) for 4 reactions that form gaseous acetylacetonates. In the first two groups its values mostly lie above the enthalpies. On r²SCAN+rVV10's structures the four shares were 4, 8, 50 and 52% in HSE06-D3(BJ); 11, 10, 39 and 46% in rev-vdW-DF2; 43, 42, 41 and 53% in RPBE; 4, 5, 35 and 24% in ωB97M-V.", "Energies are electronic ones, extrapolated to no smearing, with no zero-point, thermal or entropy terms and no spin–orbit coupling. They hold for this slab and coverage, and the slab's size wasn't varied for this case.", "These are differences between minima. No barrier was calculated, nor any decomposition of the ligands, and each gas is the one written molecule, though some would condense or form larger ones."], "values": [{"quantity": "energy to take up the last ligand from its acid", "definition": "[the starting surface] + iPrOH → [the surface with 1 OiPr on its Si atom and 1 F fewer] + HF", "eV": {"r²SCAN+rVV10": 0.19, "HSE06-D3(BJ)": 0.11, "rev-vdW-DF2": 0.16, "RPBE": 0.55, "ωB97M-V": 0.11}, "agreement": "The 4 methods with dispersion agree on the sign, and span 0.08 eV, or 42% of r²SCAN+rVV10's value. RPBE, without dispersion, has the same sign as r²SCAN+rVV10."}], "states": {"about": "All of these are r²SCAN+rVV10's, unless a key names another method. An atom's number is its place in the cell, and a bonded neighbour is any atom within about 1.3 times the sum of the covalent radii. A slab's gap and edges are those of the whole thin slab at its k-points, surface states and underside included, so they aren't the material's own. The dipole is the whole cell's, and is positive where its positive end is on top. Numbers differ from state to state. Positions are those of the reacting atom, its ligands and their bonded neighbours, or of the atoms around a vacancy, with the vacuum along +z.", "each": [{"state": "the starting surface", "formula": "Si₃₂H₈O₅₆F₈", "bonded_neighbours_Å": {"Si82": "F102 1.57, O86 1.61, O80 1.61, O58 1.62"}, "bonds_that_tie_it_to_the_surface_Å": {"Si82": [1.61, 1.61, 1.62]}, "bader_charges_e": {"Si82": 3.37}, "gap_eV": {"r²SCAN+rVV10": 7.07, "HSE06-D3(BJ)": 8.23}, "band_edges_from_the_vacuum_eV": {"r²SCAN+rVV10": {"highest_filled": -9.39, "lowest_empty": -2.32}, "HSE06-D3(BJ)": {"highest_filled": -10.29, "lowest_empty": -2.06}}, "dipole_e_Å": -1.07, "positions_Å": "O58 3.66 1.54 11.73; O80 2.19 3.58 12.39; Si82 3.50 2.74 12.79; O86 4.80 3.69 12.83; F102 3.30 2.15 14.23"}, {"state": "the surface with 1 OiPr on its Si atom and 1 F fewer", "formula": "Si₃₂C₃H₁₅O₅₇F₇", "other_starts_relaxed_by_dft_lie_higher_by_eV": [0.03], "bonded_neighbours_Å": {"Si82": "O104 1.60, O80 1.62, O86 1.62, O58 1.63"}, "bonds_that_tie_it_to_the_surface_Å": {"Si82": [1.62, 1.62, 1.63]}, "ligands'_bonds_to_metal_atoms_Å": ["OiPr: O104–Si82 1.60"], "rise_from_its_starting_place_Å": 0.06, "bader_charges_e": {"Si82": 3.35, "O104": -1.43, "sum over the ligands": -0.8}, "gap_eV": {"r²SCAN+rVV10": 5.81, "HSE06-D3(BJ)": 6.91}, "band_edges_from_the_vacuum_eV": {"r²SCAN+rVV10": {"highest_filled": -7.78, "lowest_empty": -1.96}, "HSE06-D3(BJ)": {"highest_filled": -8.61, "lowest_empty": -1.7}}, "dipole_e_Å": -0.74, "positions_Å": "O58 3.70 1.56 11.77; O80 2.25 3.65 12.37; Si82 3.51 2.76 12.86; O86 4.84 3.69 12.85; O104 3.19 2.22 14.33; C105 3.93 1.22 15.07; C106 5.18 1.83 15.67; C107 2.99 0.65 16.11; H108 4.22 0.43 14.38; H109 4.91 2.64 16.36; H110 5.74 1.07 16.22; H111 5.83 2.24 14.90; H112 2.09 0.26 15.63; H113 3.47 -0.16 16.65; H114 2.70 1.43 16.82"}, {"state": "iPrOH", "formula": "C₃H₈O", "bonded_neighbours_Å": {"H1": "O2 0.96"}, "bader_charges_e": {"H1": 0.55, "O2": -1.11}}, {"state": "HF", "formula": "HF", "bonded_neighbours_Å": {"H1": "F2 0.92"}, "bader_charges_e": {"H1": 0.72, "F2": -0.72}}]}, "run_times": ["r²SCAN+rVV10 relaxation in our DFT code, with the learned potential PET-MAD choosing the steps, 3 runs (104 to 114 atoms): 38 to 105 s each on 16 vCPUs (AMD EPYC, Intel Xeon).", "r²SCAN+rVV10 single point in our DFT code, with a search for lower electronic states, 3 runs (104 to 114 atoms): 58 to 153 s each on 16 vCPUs (AMD EPYC, Intel Xeon).", "search for low forms with the learned potential PET-MAD and D3(BJ) (104 atoms): 2,280 s on 32 vCPUs (AMD EPYC).", "rev-vdW-DF2 single point in our DFT code, with a search for lower electronic states, 2 runs (104 to 114 atoms): 32 to 60 s each on 16 vCPUs (AMD EPYC, Intel Xeon).", "RPBE single point in our DFT code, with a search for lower electronic states, 2 runs (104 to 114 atoms): 24 to 47 s each on 16 vCPUs (AMD EPYC, Intel Xeon 6975P-C).", "HSE06-D3(BJ) single point in our DFT code, with a search for lower electronic states (104 atoms): 127 s on 16 vCPUs (AMD EPYC).", "ωB97M-V single point in our DFT code, with a search for lower electronic states (104 atoms): 360 s on 16 vCPUs (AMD EPYC).", "search for low forms with the learned potential PET-MAD and D3(BJ) (114 atoms): 1,076 s on 16 vCPUs (Intel Xeon).", "HSE06-D3(BJ) single point in our DFT code, with a search for lower electronic states (114 atoms): 14 s on one H100.", "ωB97M-V single point in our DFT code, with a search for lower electronic states (114 atoms): 30 s on one H100.", "search for a molecule's low forms with the learned potential OrbMol-v2, 2 runs (2 to 12 atoms): 16 to 19 s each on 8 vCPUs (AMD EPYC).", "r²SCAN+rVV10 relaxation of a molecule in our DFT code, with the learned potential OrbMol-v2 choosing the steps, 2 runs (2 to 12 atoms): 12 to 18 s each on 16 vCPUs (AMD EPYC).", "r²SCAN+rVV10 single point of a molecule in our DFT code, with a search for lower electronic states, 2 runs (2 to 12 atoms): 32 to 40 s each on 8 vCPUs (AMD EPYC).", "rev-vdW-DF2 single point of a molecule in our DFT code, with a search for lower electronic states, 2 runs (2 to 12 atoms): 18 to 24 s each on 8 vCPUs (AMD EPYC).", "RPBE single point of a molecule in our DFT code, with a search for lower electronic states, 2 runs (2 to 12 atoms): 9 to 14 s each on 8 vCPUs (AMD EPYC).", "HSE06-D3(BJ) single point of a molecule in our DFT code, with a search for lower electronic states, 2 runs (2 to 12 atoms): 19 to 32 s each on 8 vCPUs (AMD EPYC).", "a run of our DFT code that needed more memory (12 atoms): 41 s on 8 vCPUs (AMD EPYC).", "ωB97M-V single point of a molecule in our DFT code, with a search for lower electronic states (12 atoms): 16 s on one H200.", "ωB97M-V single point of a molecule in our DFT code, with a search for lower electronic states (2 atoms): 66 s on 8 vCPUs (AMD EPYC)."]}